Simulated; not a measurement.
{"formula": "Zr3Pd2CuZn3", "space_group": "P-62m", "property": "electric field gradients and quadrupole couplings", "method": {"name": "r²SCAN", "program": "our DFT code", "known_error": "In our tests on 74 crystals, 83 quadrupole couplings of various elements lay typically 10% from the measured ones, and within 25% four times in five, though small ones can be far off."}, "notes": ["The gradients are for atoms at rest. Vzz is the tensor's principal value of largest size. A coupling is the size of eQVzz/h, for the isotope's tabulated quadrupole moment Q (Stone, IAEA, INDC(NDS)-0833, 2021).", "The gradient at Pd is what is left of large parts that cancel. In our repeats of gradients over 0.3 × 10²¹ V/m² that passed our other checks, our DFT code's and VASP's sizes differed by over a quarter at 3 of 36 sites of Pd and 12 of 55 of Pt."], "caution": "Some of these results are doubtful; see the notes after them.", "structure": {"cell": {"a": 7.114, "c": 3.464}, "sites": [["Zr", "3f", 0.402, 0, 0], ["Pd", "2d", "1/3", "2/3", 0.5], ["Cu", "1a", 0, 0, 0], ["Zn", "3g", 0.7461, 0, 0.5]], "relaxed_in": "r²SCAN", "starting_structure": "a calculated one from the Alexandria database"}, "values": {"sites": {"Zr": {"Vzz_1e21_V_per_m2": 3.54, "asymmetry": 0.35, "isotope": "91Zr", "quadrupole_coupling_size_MHz": 15.1, "highest_NQR_line_MHz": 4.42}, "Pd": {"Vzz_1e21_V_per_m2": 14.0, "asymmetry": 0.0, "isotope": "105Pd", "quadrupole_coupling_size_MHz": 223, "highest_NQR_line_MHz": 66.8}, "Cu": {"Vzz_1e21_V_per_m2": 1.2, "asymmetry": 0.0, "Vzz_axis": "along c", "isotope": "63Cu", "quadrupole_coupling_size_MHz": 6.39, "highest_NQR_line_MHz": 3.19}, "Zn": {"Vzz_1e21_V_per_m2": -2.3, "asymmetry": 0.37, "isotope": "67Zn", "quadrupole_coupling_size_MHz": 6.79, "highest_NQR_line_MHz": 1.98}}}, "ground_state": {"method": "r²SCAN", "program": "our DFT code", "energy_above_hull_meV_per_atom": 1, "magnetic_order": "none"}, "notes_on_the_results": {"notes": ["By Löwdin's projections, Cu's d orbitals hold 9.74 electrons, and dxy + dx²−y² − (dxz + dyz)/2 − dz² is −0.04, with z along the axis of Vzz. These counts move charge from anions to cations, so they compare only between sites with like neighbours, and to about 0.03 electron. A positive imbalance makes Vzz more positive, but uneven p orbitals, which aren't counted, often outweigh it.", "At Zr, Pd and Zn, a coarser mesh of k-points may change the gradient by up to a quarter, or by 0.04 × 10²¹ V/m² where it is small."]}, "run_times": {"this_property": ["Our DFT code, r²SCAN single point with electric field gradients (9 atoms, 3,456 k-points): 28 s on 16 vCPUs (AMD EPYC).", "Our DFT code, r²SCAN single point with electric field gradients (9 atoms, 1,458 k-points): 46 s on 4 vCPUs (AMD EPYC).", "Our DFT code, r²SCAN single point (9 atoms, 686 k-points): 35 s on 4 vCPUs (AMD EPYC).", "Together these used 13 vCPU-minutes."]}}